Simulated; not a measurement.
{"formula": "CrN", "space_group": "P6_3/mmc", "property": "band gap", "method": {"name": "HSE06, without phonons or spin–orbit coupling", "program": "dft", "known_error": "In our tests on 44 magnetic insulators of 3d metals, HSE06 missed the measured gap, mostly an edge of absorption, by 0.7 eV on average, and was usually too wide."}, "notes": ["Whether the gap is direct is judged in the zone of the magnetic cell, which is twice as large as the crystal's primitive cell and folds its bands.", "HSE06 can open a false gap in a magnetic chalcogenide, pnictide or intermetallic compound of V, Cr, Fe, Co or Ni that is really a metal, or make a real gap far too wide: in one of our tests three times the measured one.", "The remaining notes are on the crystal's structure and ground state.", "r²SCAN can give a metal moments that are too large, or that the real one lacks, and can choose the wrong order."], "caution": "The crystal's structure or ground state is in some doubt; see the notes after the results.", "values": {"band_gap_eV": 1.25, "gap_type": "indirect", "least_direct_gap_eV": 1.4}, "structure": {"cell": {"a": 2.819, "c": 10.211}, "sites": [["Cr", "2a", 0, 0, 0], ["Cr", "2b", 0, 0, 0.25], ["N", "4f", "1/3", "2/3", 0.1231]], "relaxed_in": "r²SCAN", "starting_structure": "a guess, made by putting other elements into another crystal's structure, and relaxing or resizing it with learned potentials"}, "ground_state": {"method": "r²SCAN", "program": "dft", "energy_above_hull_meV_per_atom": 223, "band_gap_eV": 0.0, "magnetic_order": "antiferromagnetic"}, "notes_on_the_results": {"notes": ["The structure was relaxed as a metal's, since r²SCAN leaves it no gap.", "The remaining notes are on the crystal's structure and ground state.", "The crystal lies 223 meV per atom above another structure of this formula, a measured one (COD 9016422) in space group Fm-3m.", "In its magnetic order, a distortion strains the crystal by up to 2.6% and shifts atoms by up to 0.04 Å, which is averaged out in the structure that is given.", "The ground state's bands, in r²SCAN, touch or overlap only slightly, and that functional can close a real gap."]}, "run_times": {"this_property": ["HSE06 single point with band energies (16 atoms, 120 k-points, bands at 3 k-points, spin-polarised): 41 s on 16 vCPUs (AMD EPYC)."]}}